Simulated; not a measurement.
{"formula": "NiMnTe6", "space_group": "R-3", "property": "orbital make-up of the electronic states", "method": {"name": "r²SCAN, with Löwdin's projections of the states", "program": "our DFT code", "known_error": "In our tests on 61 crystals, our DFT code and VASP agreed within 0.05 eV on a centre and 1 point on a share nine times in ten, but another choice of orbitals often changes a share by 10 to 60% of itself, and typically moves a centre by 0.1 eV, or by 0.3 for an early metal's d and 0.7 for a metal's p."}, "notes": ["Our DFT code projects the states on free atoms' orbitals, made orthogonal by Löwdin's method, and our own script averages over energy, so counts and shares are approximate.", "A shell's centre is the mean energy of the middle 80% of its filled states, over all its element's atoms, and its marks are the means around their 10% and 90% points. Its count includes its share of the bonds, so a formally empty shell has one too.", "Energies are from the Fermi level, and states are counted down to −12 eV, or −17 for Te 5s and Te 5p. A shell may have gaps between its marks, so its centre is a mean and needn't be a level. Weight in a distant band can pull a mark far out, and the centre too.", "Densities of states are of both spins, and are converged to about 5%, except beside narrow peaks and in dips. Those at the Fermi level are averaged over about 0.1 eV, so beside a steep edge they take in its tail.", "The rest of the states lies in shells that aren't named, such as most elements' outer s, or in no orbital, as between the atoms. Most metals' empty p shells aren't projected on, so their neighbours' counts and shares take in part of that weight.", "These states are calculated without spin–orbit coupling, which would split Te 5p.", "The remaining notes are on the crystal's structure and ground state.", "r²SCAN can give a metal moments that are too large, or that the real one lacks, and can choose the wrong order."], "structure": {"cell": {"a": 6.736, "c": 15.662}, "sites": [["Ni", "3a", 0, 0, 0], ["Mn", "3b", 0, 0, 0.5], ["Te", "18f", 0.0208, 0.3227, 0.7522]], "relaxed_in": "r²SCAN", "starting_structure": "a calculated one from the Alexandria database"}, "values": {"filled_shells": {"Ni 3d": {"electrons_per_atom": 8.8, "centre_eV": -2.52, "lower_mark_eV": -3.9, "upper_mark_eV": -1.4}, "Mn 3d": {"electrons_per_atom": 5.6, "centre_eV": -3.29, "lower_mark_eV": -4.6, "upper_mark_eV": -1.3}, "Te 5s": {"electrons_per_atom": 1.9, "centre_eV": -11.55, "lower_mark_eV": -13.0, "upper_mark_eV": -7.5}, "Te 5p": {"electrons_per_atom": 4.2, "centre_eV": -3.25, "lower_mark_eV": -5.9, "upper_mark_eV": -0.8}}, "states_at_the_fermi_level_per_eV_per_atom": 0.56, "mean_states_per_eV_per_atom_in_ranges_from_the_fermi_level": {"−1.5 to 0 eV": 0.57, "−0.3 to 0 eV": 0.51, "0 to 0.3 eV": 0.51, "0 to 1.5 eV": 0.72}, "shares_at_the_fermi_level_percent": {"Te 5p": 71, "Ni 3d": 11, "Mn 3d": 11, "Te 5s": 3, "the rest": 4}, "states_at_the_fermi_level_per_eV_per_atom_of_its_element": {"Ni 3d": 0.51, "Mn 3d": 0.49, "Te 5s": 0.019, "Te 5p": 0.54}}, "ground_state": {"method": "r²SCAN", "program": "our DFT code", "energy_above_hull_meV_per_atom": 151, "magnetic_order": "antiferromagnetic"}, "notes_on_the_results": {"notes": ["Within 1.5 eV of the Fermi level the density of states, per eV and atom and averaged over about 0.1 eV, is highest (0.91) at +1.10 eV. Within 1.5 eV of the Fermi level it is lowest (0.46) at −0.35 eV."]}, "run_times": {"this_property": ["Our DFT code, r²SCAN single point with density of states (16 atoms, 6×6×6 k-mesh, 12×12×12 k-mesh for the density of states, spin-polarised): 5.3 min on 16 vCPUs (Intel Xeon)."]}}